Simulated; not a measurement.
{"film": "Ni", "face": "Ni(111)", "precursor": "NiCp2", "co_reactants": ["HCOOH"], "abbreviations": {"CpH": "cyclopentadiene, C5H6", "Cp": "cyclopentadienyl, C5H5"}, "about": "A calculated cycle of thermal atomic layer deposition (ALD), in growth on one face of the film itself, so it says nothing of nucleation on another material. Its values are calculated, and use a measurement only where they say so. The precursor and the process may never have been tried, and volatility wasn't calculated. * marks an adsorbed species, (g) a gas and (s) a solid. Formulas show which atoms are joined, and no multiple bonds.", "caveat": "In rev-vdW-DF2's tests of this slab with Cl, CO and an adatom, a finer k-mesh than the energies' moved an energy of adsorption by up to 0.01 eV (0.8%), a wider cell (where the site was the same) by 0.007 eV (0.4%), and more held layers by 0.01 eV (0.6%), where the percentages are of those energies' mean size. r²SCAN+rVV10 makes the clean slab a stronger magnet than rev-vdW-DF2 does (0.81 μB an atom against 0.65), and can stand apart on it: counted from CH₄ and H₂, it puts a C atom 0.48 eV higher, against at most 0.13 on the pure metals without spin.", "series": ["Thermal ALD on Ni(111) with HCOOH, in which the metal's precursor changes", "Thermal ALD on Ni(111) from NiCp2, in which the co-reactant changes", "Thermal ALD from NiCp2 and HCOOH, in which the film or its face changes"], "conditions": "NiCp2 at 10 Pa for 2 s, then HCOOH at 100 Pa for 10 s, each followed by 5 s in vacuum.", "method": {"slab": "The slab was cut from the crystal at rev-vdW-DF2's lattice (a = 3.497 Å), and is 6.1 Å thick, with its lowest 50% of atoms held. It's a magnet in rev-vdW-DF2, with up to 0.7 μB on an atom, and the learned potentials that proposed its structures take no spin.", "dft": "Plane-wave PAW DFT in our DFT code. Each adsorbed fragment and each step was calculated alone on a slab about 11 to 14 Å wide. Learned potentials proposed poses and paths, and rev-vdW-DF2 gave the structures and the adsorbates' harmonic vibrations. r²SCAN+rVV10, optB88-vdW and RPBE are single points on those. optB88-vdW is close kin to rev-vdW-DF2, so their agreement shows little. RPBE has no dispersion, and can leave a molecule unbound on those structures, which acts as a false barrier to its landing, so its kinetics means little for bulky precursors.", "network": "The steps were listed by rule: the loss of each ligand, the scissions of small fragments, chosen transfers of H and of ligands, and the ways to volatile products. A step outside that list may be faster. A metal complex or silane that any of our cycles doses is taken only in the pose in which it lands, even where a step makes it on the face. Some have a form that is lower by 0.2 to about 2 eV, so such a step can be far too slow. A larger ligand breaks down only by the one or two routes that a rough search with the learned potential PET-MAD found easiest, and takes H in one order. That choice matters: for one Ru precursor, adding other cycles' carbon fragments cut the growth 7 to 600 times, and the precursor's own deposition thousands of times.", "rates": "Harmonic transition-state theory, on the adsorbates' own modes less a saddle's lowest, with those under 50 cm⁻¹ raised to that, and ideal gases with their full entropy. There's no tunnelling, and equivalent paths count once. Diffusion and a molecule's landing in its adsorbed state are assumed to have no barrier. An atom joins or leaves a solid, with no barrier, as a bare adatom. On a flat face a lone one usually lies well above the solid, so the last ligand may leave more easily at a real step or island. A metal atom can also do so with one of the face's O, as at a kink, and in a further run with one halogen. Either can give etching, which may or may not be real. Where DFT's layers of a compound film's own elements, or of Al or Zn, gather into islands, atoms also pass straight between those and the solids, which can speed etching as well as growth, though a step's values are a lone adatom's. Other atoms first have to leave theirs.", "simulation": "Our own mean-field rate equations, with 15 sites a nm² and nothing fitted to measurements, ran from the clean face for up to 100 cycles. Residues can go on building up for thousands, so even a growth that isn't marked as still changing may later fall, or stop. By-products never return, one with a metal, Si or B but no C or H leaves no faster than its vapour pressure in that functional allows (where it isn't also a reactant, and the calculated solids and 100 Pa of O2 can make it up; RPBE's is often many powers of ten above the others', and can give false etching), and the face keeps its structure. In a cycle, residues stay on top and block the face, and a solid that their chemical potentials favour is only noted. The precursor was also run by itself, on the steps that all its cycles on this face share, and once more with its metal's carbides, nitrides, oxides and phosphides free to grow and one atomic layer of the film within reach. Any carbon of its own can also become graphite, with no barrier, in a third such run, and in no other. In those three its own O, and its N except on a nitride, are crowded as its other fragments are. No other solid has a surface of its own, so the model can miss the growth of an oxide that ends a real window. The cycles ended sooner only where they repeated exactly, or were very slow to integrate. Any others are marked as still changing if their deposit varied by over 5% plus 0.005 atoms a nm² in the last 30, unless they swing. A swing's mean can depend on the time steps. Bare foreign adatoms that are under 1e-20 a site name no solid, unless the face also holds islands of them, or bare carbon chains.", "crowding": "A fragment's binding weakens as in DFT's layers of it, or of one with the same two or more atoms other than H, and steeply beyond the densest, which a small cell can make too sharp for a large ligand. Any other, and NH3, is raised by the layer's spreading pressure times its van der Waals footprint, and if it's volatile by at most its binding. Any attraction in DFT's layers is left out, unless single atoms gather into islands. A gas with a calculated vapour pressure counts as volatile above 1e-4 Pa, a sharp switch that can itself start or stop the growth. Only this cycle's own layers lend their curves, so another cycle on this face may crowd the same fragment differently. A molecule that may lie on top of the layer takes almost no room, so one that evaporates slowly can pile up past a layer. A metal complex's saddle is raised as its reactants are, and any other by the mean of its two sides. There are no hydrogen bonds between unlike species, so NH3 and H2O are hindered too much. In 5678 of our rev-vdW-DF2 calculations of a fragment or a saddle in a layer of another, made after this rule was chosen, the mean rise was 0.52 eV, and 0.80 eV by this rule, whose mean error was 0.50 eV (77% of the rises' mean size). 40% of those layers were of O, CO, Cl or F, and 75% on pure metals. A full layer can jam, since a step's products need their whole size in it, which can give a false lack of growth. Growth can be very sensitive to those sizes: making one residue 7% smaller cut one cycle's a hundredfold, and giving fragments that differ only in H their own sizes, in place of one, moved some onsets by over 200 K, in several functionals alike. The model also assumes that H crowds only H, that bare metal atoms crowd only each other, that a co-reactant's own O, N, halogen, Si, B, Al or Zn species crowd only each other (but for O beside a halide or oxide precursor), and that all the rest crowd each other. In DFT's layers those groups do crowd each other. The assumption stands in for a real layer's defects and for reactions on top of it, so the groups' amounts can add up to more than a real face holds. One further run has a single group. Where a layer was calculated in two cells, and its lone fragment binds more strongly in the wider one than in the narrower, that gain is left out, as is any smaller repulsion."}, "checks_against_measurements": ["This model missed our pass mark against published processes (70% of each outcome right, and temperatures within 50 K, better than guessing their median and 75% in order). So did an earlier version, whose cases guided its changes. It ran at its own doses, on flat faces, and is fitted to no case, but wasn't built blind to any. Growth counted, self-limited or not, at any temperature that the paper tried, unless one foreign solid stayed favoured. The figures are rev-vdW-DF2's. Its new cases are too few for a pass. Of 6 processes that grew the metal, it grew it in 3, but all of those are just old cases with one more dose. In 6 that grew an oxide or a nitride, it grew no metal, but nothing else either. For 7 precursors, its temperatures of decomposition were a mean 219 K from the published ones (42% of the absolute temperature; +162 K with its sign), or 120 K (23%; +40 K) if their carbon can become graphite, against 85 K for guessing their median. Many of the published ones are only upper bounds, and one is disputed. On the old cases, which are no test of the changes, it grew the metal in 19 of the 24 that did (RPBE in 4, and rev-vdW-DF2 in 2 if every adsorbate crowds every other), and wrongly in 3 of the 11 that didn't. It was off by 78 K (16%; +58 K) in 18 lowest reported temperatures of growth, against 47 K for guessing, and by 267 K (50%; +255 K) in 8 of decomposition, or 126 K (24%; +37 K) with graphite, against 86 K. Temperatures outside 50 to 650 °C count as those ends, and without graphite 9 of the 15 precursors didn't decompose below 650 °C. Most of the processes that grew the metal burn the ligands of Ru, Rh or Ir, and none confirms the model's growth from a chloride, or of a silicide or an aluminide.", "The model also missed our pass mark on published processes for Co, Cu, Ni, Pt, W and four nitrides, with no silicide or aluminide among them. They were listed beforehand, but the model was then changed after runs on closely related cycles, and a few weren't calculated. In rev-vdW-DF2 it grew the metal in 13 of 15 that did (7 if every adsorbate crowds every other, and 4 in RPBE), though two of those were only a Cu precursor's own decomposition. The count stayed at 13 until more of nitrogen's steps were added, which made it 14, but that came after these results had been seen, so the gain is no test. It grew the metal in just 2 of 12 more that had been set aside as poorer tests. It grew a conducting nitride in 2 of 10 that did, and only from 450 °C. Of 28 that gave an oxide, another nitride or nothing, it wrongly grew the conductor in 11 (4 with that crowding), and nothing in 14. With O₂ or O₃ as the only co-reactant, all 12 processes of Co, Cu, Ni and W really gave oxides, but it gave the metal in 7. It was off by a mean 122 K (23% of the absolute temperature; +89 K with its sign) in 11 lowest reported temperatures of growth, most of all on the nitrides, against 79 K for guessing their median. In 11 temperatures of decomposition, many only bounds and none on Cu or Ni, it was off by 264 K (51%; +264 K), or 135 K (26%; +84 K) with graphite, against 66 K. Those figures count as 650 °C the 2 that didn't grow below that, and the 7 that didn't decompose (1 with graphite).", "Against the tabulated enthalpies of 26 whole reactions of 12 precursors (halides, carbonyls and RuO₄), for each molecule of precursor, the mean absolute error was 1.57 eV (47% of the mean size) in rev-vdW-DF2, 1.59 (47%) in r²SCAN+rVV10, 1.94 (57%) in optB88-vdW and 1.76 (52%) in RPBE. Every one was too far uphill in every method, so the methods' spread doesn't show this error. VASP repeated three of them in all but RPBE, and was a further 0.05 to 0.36 eV uphill (2% to 13% of the error). In rev-vdW-DF2, 93 differences between them of over 0.3 eV (5.1 on average) were 15% off, and 95% had the right sign. So rev-vdW-DF2 missed our pass mark (0.5 eV and 15%). For 3 that burn two precursors' ligands, the mean absolute error was 5.53 eV (8.9% of the mean size) in rev-vdW-DF2, 4.46 (7.1%) in r²SCAN+rVV10, 5.67 (9.1%) in optB88-vdW and 4.88 (7.8%) in RPBE. So rev-vdW-DF2 missed our pass mark (the same).", "Against 15 barriers of small molecules on Ru, Rh, Ir and NiAl, derived from measurements (three are those of functionals that match molecular beams, one of them RPBE), the mean absolute error was 0.41 eV (46% of the mean size) in rev-vdW-DF2, 0.50 (55%) in r²SCAN+rVV10, 0.35 (39%) in optB88-vdW and 0.16 (18%) in RPBE. On average rev-vdW-DF2 put the 7 from the gas 0.56 eV (77%) too low, the 5 splittings on the surface 0.29 eV (31%) too low and the 3 recombinations 0.28 eV (22%) too high. In rev-vdW-DF2, 29 differences between them of over 0.2 eV (0.87 on average) were 58% off, and 86% had the right sign. So rev-vdW-DF2 missed our pass mark (0.2 eV and 25%, with differences under 50% off and 85% right in sign). RPBE met it. Trends between faces are barely tested. No measured case had a halogen, a precursor or a large ligand, or was on Mo or a silicide.", "Against 9 binding energies of H, O and small molecules on Ru, Rh and Ir, derived from measurements, the mean absolute error was 0.33 eV (29% of the mean size) in rev-vdW-DF2, 0.49 (43%) in r²SCAN+rVV10, 0.33 (29%) in optB88-vdW and 0.29 (25%) in RPBE. In rev-vdW-DF2, all of them were too strong. RPBE's error is mostly that of NH₃ and two alkanes, which it binds too weakly or not at all. In rev-vdW-DF2, 7 differences between them of over 0.2 eV (0.61 on average) were 25% off, and 100% had the right sign. So rev-vdW-DF2 missed our pass mark (0.2 eV and 25%, with differences under 50% off and 85% right in sign). Trends between faces are barely tested. No measured case had a halogen, a precursor or a large ligand, or was on Mo or a compound."], "this_network": {"fragments": 72, "steps": {"with a saddle": 102, "with no saddle on their lowest proposed path": 1, "with an estimated top": 2}, "layers": 13}, "how_steps_are_given": "Each functional's list is the reaction energy and the barrier (electronic, in eV), and log10 of the rate constant per second at 200, 300 and 400 °C. All are for the bare face, and count from reactants that lie apart, so crowding changes them. A rate is the constant times each reactant's coverage, and a landing's is for one site at its dose's pressure. The bonds and the prefactor are rev-vdW-DF2's, and the prefactor goes with the electronic barrier at 300 °C. The lists of fastest steps rank only scissions, chosen transfers and desorption, and not additions or most other reverse steps, which may be faster.", "cycle": {"simulation": "rev-vdW-DF2's at 375 °C", "outcome": "self-limited growth", "its last cycle's balance for each Ni atom, to two figures, without traces but with side reactions, which an endless supply of gas can make huge": "NiCp2(g) + 820000 HCOOH(g) → Ni(s) + 820000 CO2(g) + 2000 CO(g) + 820000 H2(g) + 1900 H2O(g)", "route": "One closed route along that cycle's net flows, for one unit of Ni. Others run beside it, so its net reaction needn't be the balance.", "net": {"reaction": "NiCp2(g) + 10 HCOOH(g) → Ni(s) + 20 CO(g) + 15 H2(g)", "electronic energy, and free energy at 200, 300 and 400 °C with each gas at 1 bar, in eV": {"rev-vdW-DF2": [22.44, 2.6, -0.71, -4.04], "r²SCAN+rVV10": [24.81, 4.97, 1.66, -1.67], "optB88-vdW": [20.71, 0.87, -2.45, -5.78], "RPBE": [19.06, -0.78, -4.1, -7.43]}, "agreement": "The functionals disagree on the sign at 300 °C, where they differ by up to 5.76 eV, or 258% of its mean size.", "by_other_methods": {"about": "Enthalpy at 298 K, partly from measurement. The gases and the solid's free atoms are in each method, in Gaussians, with rev-vdW-DF2's vibrations. The atoms condense by their elements' measured enthalpies of sublimation (CRC Handbook, 2000), and a compound forms from its elements in rev-vdW-DF2. It has no spin–orbit coupling, whose lowering of a heavy atom would put deposition further downhill. No rate or simulation uses it. Against the tabulated enthalpies of 12 reductions of gaseous halides and oxides by H₂, the mean absolute error was 0.46 eV (20% of the mean size) in ωB97M-V, 0.55 (23%) in ωB97M(2) and 0.35 (15%) in CCSD(T). So ωB97M-V missed our pass mark (0.5 eV and 15%). On the 26 reactions by which the slabs' methods were checked, the mean absolute error was 0.72 eV (21% of the mean size) in ωB97M-V, 0.85 (25%) in ωB97M(2) and 0.32 (9.4%) in CCSD(T). On the 3 that burn ligands, the mean absolute error was 1.68 eV (2.7% of the mean size) in ωB97M-V, 1.68 (2.7%) in ωB97M(2) and 0.32 (2.1%) in CCSD(T) (on the 1 that gave a value). No scored case had Rh or Ir. The double hybrid ωB97M(2) can break down on Ni and Co complexes: it gives 4.0 eV for Ni(CO)4 → Ni + 4 CO, over twice CCSD(T)'s 1.9. No scored case had Co.", "enthalpy_at_25_°C_eV": {"CCSD(T)": 12.89, "ωB97M-V": 13.79, "ωB97M(2)": 13.95}}}, "doses": [{"dose": "NiCp2", "sum": "NiCp2(g) → Ni(s) + 2 CCHCCHC* + 3 H2(g)", "steps": [{"step": "NiCp2(g) → NiCp2*", "rev-vdW-DF2": [-1.74, 0.0, 3.8, 3.7, 3.7], "r²SCAN+rVV10": [-1.64, 0.0, 3.8, 3.7, 3.7], "optB88-vdW": [-1.64, 0.0, 3.8, 3.7, 3.7], "RPBE": [0.05, 0.05, -1.2, -1.0, -0.8]}, {"step": "NiCp2* → Ni(Cp)* + (Cp)*", "note": "Its top isn't a converged saddle, but is held where a learned potential's was.", "rev-vdW-DF2": [-1.81, 0.5, 7.1, 7.9, 8.4], "r²SCAN+rVV10": [-1.78, 0.47, 7.4, 8.1, 8.7], "optB88-vdW": [-1.85, 0.55, 6.5, 7.4, 8.0], "RPBE": [-1.52, 0.67, 5.3, 6.4, 7.2], "log10_prefactor": 12.2}, {"step": "Ni(Cp)* → Ni* + (Cp)*", "rev-vdW-DF2": [0.13, 0.41, 8.2, 8.8, 9.2], "r²SCAN+rVV10": [0.18, 0.49, 7.2, 8.0, 8.6], "optB88-vdW": [0.22, 0.5, 7.1, 7.9, 8.5], "RPBE": [0.79, 1.14, 0.3, 2.3, 3.7], "bonds_at_the_saddle": "Ni–C 2.63 Å", "log10_prefactor": 12.3}, {"step": "(Cp)* → CHCHCHCHCH*", "times": "2", "rev-vdW-DF2": [0.52, 0.9, 3.6, 5.2, 6.3], "r²SCAN+rVV10": [0.49, 0.91, 3.6, 5.1, 6.3], "optB88-vdW": [0.61, 0.97, 2.9, 4.6, 5.8], "RPBE": [0.7, 1.02, 2.4, 4.2, 5.4], "bonds_at_the_saddle": "C–C 2.04 Å", "log10_prefactor": 13.2}, {"step": "CHCHCHCHCH* → CHCHCCHCH* + H*", "times": "2", "rev-vdW-DF2": [-0.2, 0.35, 10.6, 11.0, 11.4], "r²SCAN+rVV10": [-0.29, 0.24, 11.8, 12.1, 12.2], "optB88-vdW": [-0.19, 0.39, 10.2, 10.7, 11.1], "RPBE": [-0.16, 0.39, 10.1, 10.7, 11.1], "bonds_at_the_saddle": "C–H 1.65 Å", "log10_prefactor": 14.1}, {"step": "CHCHCCHCH* → CHCHCCHC* + H*", "times": "2", "rev-vdW-DF2": [0.1, 0.72, 6.6, 7.8, 8.6], "r²SCAN+rVV10": [0.14, 0.75, 6.3, 7.5, 8.4], "optB88-vdW": [0.15, 0.77, 6.0, 7.3, 8.2], "RPBE": [0.17, 0.8, 5.7, 7.0, 7.9], "bonds_at_the_saddle": "C–H 1.79 Å", "log10_prefactor": 14.1}, {"step": "CHCHCCHC* → CCHCCHC* + H*", "times": "2", "rev-vdW-DF2": [0.12, 0.75, 6.4, 7.6, 8.4], "r²SCAN+rVV10": [0.19, 0.8, 5.8, 7.1, 8.0], "optB88-vdW": [0.17, 0.81, 5.8, 7.1, 8.0], "RPBE": [0.2, 0.84, 5.4, 6.8, 7.8], "bonds_at_the_saddle": "C–H 1.80 Å", "log10_prefactor": 14.2}, {"step": "2 H* → H2*, with no saddle by assumption", "times": "3", "note": "Many starts of H2* fell apart as they relaxed on the learned potential PET-MAD, so the simulation lets it split and rejoin with no saddle, beside any path that has one. DFT didn't test that.", "reaction_energy_eV": {"rev-vdW-DF2": 0.82, "r²SCAN+rVV10": 0.85, "optB88-vdW": 0.79, "RPBE": 0.76}}, {"step": "H2* → H2(g)", "times": "3", "rev-vdW-DF2": [0.26, 0.26, 11.8, 12.2, 12.4], "r²SCAN+rVV10": [0.35, 0.35, 10.9, 11.4, 11.7], "optB88-vdW": [0.2, 0.2, 12.5, 12.7, 12.9], "RPBE": [0.0, 0.0, 13.0, 13.1, 13.1], "log10_prefactor": 14.4}, {"step": "Ni* → Ni(s)", "reaction_energy_eV": {"rev-vdW-DF2": -1.17, "r²SCAN+rVV10": -1.26, "optB88-vdW": -1.11, "RPBE": -1.05}}]}, {"dose": "HCOOH", "sum": "2 CCHCCHC* + 10 HCOOH(g) → 20 CO(g) + 12 H2(g)", "steps": [{"step": "CCHCCHC* → CCHC* + CHC*", "times": "2", "rev-vdW-DF2": [0.48, 1.47, -1.6, 1.1, 3.0], "r²SCAN+rVV10": [0.52, 1.54, -2.3, 0.5, 2.5], "optB88-vdW": [0.52, 1.48, -1.6, 1.1, 2.9], "RPBE": [0.51, 1.53, -2.2, 0.6, 2.6], "bonds_at_the_saddle": "C–C 2.15 Å", "log10_prefactor": 14.0}, {"step": "HCOOH(g) → HCOOH*", "times": "10", "rev-vdW-DF2": [-0.67, 0.0, 5.1, 5.0, 5.0], "r²SCAN+rVV10": [-0.84, 0.0, 5.1, 5.0, 5.0], "optB88-vdW": [-0.71, 0.0, 5.1, 5.0, 5.0], "RPBE": [-0.05, 0.0, 1.9, 1.9, 2.0]}, {"step": "HCOOH* → COOH* + H*", "times": "10", "rev-vdW-DF2": [-0.4, 0.52, 8.0, 8.8, 9.3], "r²SCAN+rVV10": [-0.5, 0.44, 8.8, 9.4, 9.9], "optB88-vdW": [-0.33, 0.59, 7.2, 8.1, 8.8], "RPBE": [-0.18, 0.72, 5.8, 7.0, 7.8], "bonds_at_the_saddle": "C–H 1.33 Å", "log10_prefactor": 13.3}, {"step": "CCHC* → CHC* + C*", "times": "2", "rev-vdW-DF2": [0.23, 1.26, 0.3, 2.6, 4.2], "r²SCAN+rVV10": [0.21, 1.19, 1.1, 3.3, 4.8], "optB88-vdW": [0.25, 1.28, 0.1, 2.5, 4.1], "RPBE": [0.34, 1.33, -0.3, 2.1, 3.8], "bonds_at_the_saddle": "C–C 2.03 Å", "log10_prefactor": 13.8}, {"step": "COOH* → CO* + OH*", "times": "10", "rev-vdW-DF2": [-1.06, 0.46, 9.2, 10.0, 10.5], "r²SCAN+rVV10": [-1.19, 0.44, 9.4, 10.2, 10.7], "optB88-vdW": [-1.07, 0.4, 9.8, 10.4, 10.9], "RPBE": [-0.88, 0.42, 9.5, 10.3, 10.8], "bonds_at_the_saddle": "C–O 1.76 Å", "log10_prefactor": 14.0}, {"step": "OH* → H* + O*", "times": "10", "rev-vdW-DF2": [-0.22, 1.03, 4.0, 5.6, 6.8], "r²SCAN+rVV10": [-0.03, 1.27, 1.5, 3.6, 5.0], "optB88-vdW": [-0.19, 1.09, 3.4, 5.1, 6.3], "RPBE": [-0.18, 1.05, 3.9, 5.5, 6.7], "bonds_at_the_saddle": "O–H 1.32 Å", "log10_prefactor": 14.7}, {"step": "CHC* + H* → C2H2*", "times": "4", "rev-vdW-DF2": [-0.31, 0.82, 5.1, 6.6, 7.7], "r²SCAN+rVV10": [-0.29, 0.84, 4.9, 6.5, 7.6], "optB88-vdW": [-0.34, 0.83, 4.9, 6.5, 7.6], "RPBE": [-0.39, 0.85, 4.8, 6.3, 7.5], "bonds_at_the_saddle": "C–H 1.77 Å", "log10_prefactor": 13.8}, {"step": "C2H2* → 2 CH*", "times": "4", "rev-vdW-DF2": [0.32, 1.07, 2.0, 4.0, 5.3], "r²SCAN+rVV10": [0.52, 1.18, 0.8, 2.9, 4.4], "optB88-vdW": [0.28, 1.07, 2.0, 4.0, 5.3], "RPBE": [0.31, 1.09, 1.8, 3.8, 5.2], "bonds_at_the_saddle": "C–C 1.90 Å", "log10_prefactor": 13.3}, {"step": "CO* → CO(g)", "times": "20", "rev-vdW-DF2": [2.01, 2.01, -4.7, -1.1, 1.4], "r²SCAN+rVV10": [2.03, 2.03, -4.9, -1.3, 1.2], "optB88-vdW": [1.93, 1.93, -3.9, -0.4, 2.0], "RPBE": [1.48, 1.48, 1.0, 3.6, 5.4], "log10_prefactor": 16.5}, {"step": "CH* + O* → HCO*", "times": "10", "rev-vdW-DF2": [0.52, 1.46, -2.2, 0.5, 2.4], "r²SCAN+rVV10": [0.6, 1.5, -2.7, 0.2, 2.1], "optB88-vdW": [0.49, 1.47, -2.3, 0.4, 2.4], "RPBE": [0.38, 1.47, -2.3, 0.5, 2.4], "bonds_at_the_saddle": "C–O 1.78 Å", "log10_prefactor": 13.4}, {"step": "HCO* → CO* + H*", "times": "10", "rev-vdW-DF2": [-1.26, 0.21, 11.3, 11.7, 11.9], "r²SCAN+rVV10": [-1.22, 0.16, 11.8, 12.1, 12.2], "optB88-vdW": [-1.21, 0.25, 10.9, 11.3, 11.6], "RPBE": [-1.31, 0.22, 11.2, 11.6, 11.8], "bonds_at_the_saddle": "C–H 1.17 Å", "log10_prefactor": 13.5}, {"step": "C* + H* → CH*", "times": "2", "rev-vdW-DF2": [-0.43, 0.87, 4.6, 6.2, 7.3], "r²SCAN+rVV10": [-0.42, 0.85, 4.8, 6.3, 7.5], "optB88-vdW": [-0.48, 0.88, 4.5, 6.1, 7.3], "RPBE": [-0.58, 0.85, 4.7, 6.3, 7.4], "bonds_at_the_saddle": "C–H 1.73 Å", "log10_prefactor": 13.8}, {"step": "2 H* → H2*", "times": "12", "rev-vdW-DF2": [0.82, 0.89, 5.2, 6.9, 8.1], "r²SCAN+rVV10": [0.85, 0.92, 4.8, 6.6, 7.9], "optB88-vdW": [0.79, 0.89, 5.3, 7.0, 8.2], "RPBE": [0.76, 0.85, 5.8, 7.4, 8.5], "bonds_at_the_saddle": "H–H 1.13 Å", "log10_prefactor": 14.8}, {"step": "H2* → H2(g)", "times": "12", "values": "as above"}]}]}, "competing_reactions": {"fastest_steps_of_each_reactant_and_ligand": {"NiCp2*": [{"step": "NiCp2* → Ni(Cp)* + (Cp)*", "values": "as above"}, {"step": "NiCp2* → Ni(cyclo[CCHCHCHCH])(Cp)* + H*", "rev-vdW-DF2": [-1.88, 0.82, 5.7, 7.0, 7.9], "r²SCAN+rVV10": [-1.97, 0.91, 4.8, 6.2, 7.3], "optB88-vdW": [-1.82, 0.93, 4.6, 6.1, 7.1], "RPBE": [-1.21, 1.05, 3.4, 5.0, 6.2], "bonds_at_the_saddle": "C–H 1.69 Å", "log10_prefactor": 14.2}, {"step": "NiCp2* + H* → Ni(Cp)* + CpH*", "note": "Its top isn't a converged saddle, but is held where a learned potential's was.", "rev-vdW-DF2": [-1.16, 5.4, 6.5, 7.3], "r²SCAN+rVV10": [-1.06, 0.61, 6.2, 7.2, 7.9], "optB88-vdW": [-1.27, 0.73, 4.9, 6.2, 7.0], "RPBE": [-1.0, 0.9, 3.1, 4.6, 5.7], "log10_prefactor": 12.5}, {"step": "NiCp2* → NiCp2(g)", "rev-vdW-DF2": [1.74, 1.74, -1.2, 2.0, 4.2], "r²SCAN+rVV10": [1.64, 1.64, 0.0, 2.9, 4.9], "optB88-vdW": [1.64, 1.64, -0.1, 2.9, 4.9], "RPBE": [-0.05, 0.0, 13.0, 13.1, 13.1], "log10_prefactor": 17.3}], "HCOOH*": [{"step": "HCOOH* → HCOO* + H*", "rev-vdW-DF2": [-0.71, 0.37, 10.8, 11.2, 11.5], "r²SCAN+rVV10": [-1.0, 0.38, 10.8, 11.2, 11.5], "optB88-vdW": [-0.73, 0.38, 10.8, 11.2, 11.5], "RPBE": [-0.52, 0.45, 9.9, 10.5, 10.9], "bonds_at_the_saddle": "O–H 1.48 Å", "log10_prefactor": 14.5}, {"step": "HCOOH* → HCOOH(g)", "rev-vdW-DF2": [0.67, 0.67, 9.7, 10.8, 11.5], "r²SCAN+rVV10": [0.84, 0.84, 7.8, 9.3, 10.2], "optB88-vdW": [0.71, 0.71, 9.2, 10.4, 11.2], "RPBE": [0.05, 0.05, 13.0, 13.1, 13.1], "log10_prefactor": 16.6}, {"step": "HCOOH* → COOH* + H*", "values": "as above"}], "(Cp)*": [{"step": "(Cp)* → CHCHCHCHCH*", "values": "as above"}, {"step": "(Cp)* → cyclo[CCHCHCHCH]* + H*", "rev-vdW-DF2": [0.67, 1.19, 2.2, 4.2, 5.6], "r²SCAN+rVV10": [1.25, 1.6, 3.7, 5.1], "optB88-vdW": [0.72, 1.24, 1.6, 3.7, 5.2], "RPBE": [0.74, 1.28, 1.2, 3.4, 4.9], "bonds_at_the_saddle": "C–H 1.89 Å", "log10_prefactor": 14.7}]}, "the_precursor_alone": {"about": "One dose and purge of the precursor on the clean face at 400 °C, in rev-vdW-DF2's simulation.", "gases_given_off_less_taken_up_per_nm2": {"H2(g)": 4.8, "NiCp2(g)": -1.7, "C2H2(g)": 0.012}, "left_on_each_nm2": {"CCHCHC*": 1.9, "CCHCCHC*": 0.88, "CCHC*": 0.85, "CHCCHC*": 0.72}, "one_of_its_routes": "NiCp2(g) → Ni(s) + 2 CCHCCHC* + 3 H2(g)", "steps": [{"step": "NiCp2(g) → NiCp2*", "values": "as above"}, {"step": "NiCp2* → Ni(Cp)* + (Cp)*", "values": "as above"}, {"step": "Ni(Cp)* → Ni* + (Cp)*", "values": "as above"}, {"step": "(Cp)* → CHCHCHCHCH*", "times": "2", "values": "as above"}, {"step": "CHCHCHCHCH* → CHCHCCHCH* + H*", "times": "2", "values": "as above"}, {"step": "CHCHCCHCH* → CHCHCCHC* + H*", "times": "2", "values": "as above"}, {"step": "CHCHCCHC* → CCHCCHC* + H*", "times": "2", "values": "as above"}, {"step": "2 H* → H2*, with no saddle by assumption", "times": "3", "values": "as above"}, {"step": "H2* → H2(g)", "times": "3", "values": "as above"}, {"step": "Ni* → Ni(s)", "values": "as above"}]}, "by_thermodynamics": {"about": "Each reactant's most favourable overall reaction by itself or with the film, whatever its rate, among the calculated solids and this network's gases, by rev-vdW-DF2's free energy at 300 °C.", "NiCp2": {"reaction": "NiCp2(g) → Ni(s) + 15/2 C(s) + 5/2 CH4(g)", "electronic energy, and free energy at 200, 300 and 400 °C with each gas at 1 bar, in eV": {"rev-vdW-DF2": [-5.53, -6.18, -6.31, -6.42], "r²SCAN+rVV10": [-5.37, -6.02, -6.15, -6.26], "optB88-vdW": [-5.64, -6.3, -6.43, -6.54], "RPBE": [-4.35, -5.0, -5.13, -5.24]}, "agreement": "The functionals agree on the sign at 300 °C, where they differ by up to 1.30 eV, or 22% of its mean size."}, "HCOOH": {"reaction": "HCOOH(g) → 3/4 CO2(g) + 1/4 CH4(g) + 1/2 H2O(g)", "electronic energy, and free energy at 200, 300 and 400 °C with each gas at 1 bar, in eV": {"rev-vdW-DF2": [-0.48, -0.78, -0.84, -0.9], "r²SCAN+rVV10": [-0.51, -0.81, -0.87, -0.93], "optB88-vdW": [-0.5, -0.8, -0.86, -0.92], "RPBE": [-0.62, -0.92, -0.98, -1.04]}, "agreement": "The functionals agree on the sign at 300 °C, where they differ by up to 0.14 eV, or 16% of its mean size."}}, "decomposition_in_the_gas": {"method": "Single points in Gaussian bases in our DFT code, on PBE0-D3(BJ) structures, for the single steps that a search with the learned potential OrbMol-v2 found likeliest. Saddles have transition-state theory's rates, and bonds that break without one a ceiling, from rejoining at every collision. The rates are for 10 Pa of the vapour in 100 Pa of N2, and are forward ones alone, so less is lost where the products rejoin. Surfaces, chains and routes of several steps aren't counted, and can be far faster. Against 5 measured rates of silanes' and aluminium alkyls' eliminations at high pressure, the rates were off by a mean factor of 18.1 in ωB97M-V, 19.8 in PBE0-D3(BJ) and 86.0 in r²SCAN-D4. As free-energy barriers, in ωB97M-V, 8 differences between them of over 0.2 eV (0.68 on average) were 29% off, and 100% had the right sign. So ωB97M-V missed our pass mark (tenfold, with differences under 50% off and 85% right in sign). No transition metal's rate was checked, nor the slowing at low pressure. These rates aren't in the simulation.", "NiCp2": {"fastest_at_400_°C": "NiCp2 → NiCp + Cp", "doubts": ["Some of these results are doubtful; see the notes after them."], "log10 of a ceiling on the calculated channels' forward rate per second at 200, 300 and 400 °C": {"ωB97M-V": [-16.3, -10.0, -5.5], "PBE0-D3(BJ)": [-17.3, -10.8, -6.2], "r²SCAN-D4": [-20.6, -13.5, -8.5], "ωB97M(2)": [-19.8, -12.8, -7.9], "CCSD(T)": [-20.6, -13.5, -8.5]}, "notes_on_the_results": {"doubts": ["ωB97M-V's energy of NiCp2 → NiCp + Cp is 38 kJ/mol below CCSD(T)'s 390 (both electronic), so the main value is unsure."]}}, "HCOOH": {"fastest_at_400_°C": "HCOOH → H2O + CO", "log10 of the calculated channels' forward rate per second at 200, 300 and 400 °C": {"ωB97M-V": [-18.4, -13.1, -9.4], "PBE0-D3(BJ)": [-18.0, -12.8, -9.1], "r²SCAN-D4": [-16.7, -11.7, -8.2], "ωB97M(2)": [-18.3, -13.0, -9.3], "CCSD(T)": [-18.4, -13.1, -9.3]}}}}, "simulated_growth": {"about": "Simulated every 25 °C. Growth is the metal's atoms a nm² in the last cycle, and counts from 0.15. It's unlimited, as in chemical vapour deposition, if it's over 30 or if a dose of the precursor by itself still deposits over a quarter as much after 200 to 1,900 s of it, on the shared steps, which lack any traps or routes that this cycle's add. That deposit may then still be changing, by tenfold or more. What one reactant deposits otherwise is named at about that share, and etching is a net loss of the metal. Such rates assume an endless supply of gas. Self-limited growth needn't be saturated, since the cycle may clear the residues that stop a reactant by itself. A window is where growth is self-limited, the metal's share of the deposit is within 9 at.% of the film's, the precursor doesn't go on depositing with its residues, and no foreign solid is named. One is named only if it's favoured at the end of every dose (in unlimited growth, of the precursor's), among the elements and the incomplete set of compounds, nearly all binary, that were calculated. The face also has to hold over one atom a nm² of each of its foreign elements, even if only in whole ligands, so a solid may be favoured within a window too. Of several, the one that gains most for each of its atoms is named, though another may be more stable. All four functionals put every checked deposition from a halide, a carbonyl or RuO4 too far uphill, by about half of its enthalpy's mean size, so a lack of growth, or etching, may be false even where they agree.", "doubt": "With no Hubbard U, rev-vdW-DF2 forms NiO from its elements with a static energy of -1.50 eV, 40% less in size than r²SCAN+rVV10's -2.51, so it may miss an oxide. The precursor's carbon has no sink in the model's main runs, so any that stays shuts the face, and limits the growth by assumption. A lack of deposition by the precursor alone, or a window's upper end, is therefore no sign that it's stable. In the other limit, if its carbon can also become graphite with no barrier, which may be too easy, the precursor alone first goes on depositing at 275 °C in rev-vdW-DF2. Only bare C atoms and chains become graphite, so any other fragments can jam the face, and delay that by over 100 K. Whether rev-vdW-DF2 has a window rests on which adsorbates are assumed to crowd each other.", "rev-vdW-DF2": {"outcomes": {"50 °C": "self-limited growth, with solid C favoured", "75 to 325 °C": "no growth of Ni, with solid C favoured", "350 to 650 °C": "self-limited growth"}, "°C": [100, 150, 200, 250, 300, 350, 400], "Ni in a cycle": [0.018, 0, 0, 0, 0, 1.7, 1.8], "Ni from the precursor alone, with no sink for its carbon": [0, 0, 0, 0, 0, 0, 0], "Ni from the precursor alone, if its residues can form solids, and its carbon graphite, with no barrier": [0, 0, 0, 0, 2.0, 6.4, 100], "still_changing_in_the_last_cycle": "50 °C", "earlier_cycles_that_did_grow_where_the_last_doesn't,_if_ten_or_more": {"75 °C": 31}, "C left in broken ligands by its first dose": [15, 16, 16, 17, 17, 17, 17]}, "r²SCAN+rVV10": {"outcomes": {"50 to 175 °C": "no growth of Ni, with solid C favoured", "200 to 425 °C": "self-limited growth, with solid C favoured", "450 to 650 °C": "self-limited growth"}, "°C": [100, 150, 200, 250, 300, 350, 400], "Ni in a cycle": [0, 0.025, 0.3, 0.93, 1.6, 1.5, 1.7], "Ni from the precursor alone, with no sink for its carbon": [0.0055, 0, 0, 0, 0, 0, 0], "Ni from the precursor alone, if its residues can form solids, and its carbon graphite, with no barrier": [0.0056, 0, 0, 1.1, 3.1, 33, 460], "C left in broken ligands by its first dose": [13, 16, 17, 17, 17, 17, 17], "at_175_°C_where_the_cycles_give_no_growth": {"left_on_each_nm2": {"CO*": 8.1, "O*": 4.7, "CCHCHC*": 0.45, "CHCCHC*": 0.15}, "most_limiting_step": "CO* → CO(g), in the dose and purge of HCOOH. Its barrier on the bare face is 2.03 eV. Made ten times faster both ways, it raises the growth a few cycles later from 0.095 to 0.37, the most of 22 tried that pile up no residue. Over the last 20 of 200 more cycles the mean growth is 0.35 with that haste, and 0.095 without."}}, "optB88-vdW": {"outcomes": {"50 to 75 °C": "self-limited growth, with solid C favoured", "100 to 300 °C": "no growth of Ni, with solid C favoured", "325 °C": "self-limited growth, with solid C favoured", "350 to 650 °C": "self-limited growth"}, "°C": [100, 150, 200, 250, 300, 350, 400], "Ni in a cycle": [0.057, 0.11, 0, 0, 0.0077, 1.7, 1.8], "Ni from the precursor alone, with no sink for its carbon": [0, 0, 0, 0, 0, 0, 0], "Ni from the precursor alone, if its residues can form solids, and its carbon graphite, with no barrier": [0, 0, 0, 0, 1.9, 6.5, 92], "still_changing_in_the_last_cycle": "75 to 100 and 175 °C", "earlier_cycles_that_did_grow_where_the_last_doesn't,_if_ten_or_more": {"100 °C": 41, "125 °C": 12, "175 °C": 52}, "C left in broken ligands by its first dose": [14, 16, 16, 16, 16, 17, 17]}, "RPBE": {"outcomes": {"50 to 650 °C": "no growth of Ni"}, "°C": [100, 150, 200, 250, 300, 350, 400], "Ni in a cycle": [0, 0, 0, 0, 0, 0, 0], "Ni from the precursor alone, with no sink for its carbon": [0, 0, 0, 0, 0, 0, 0], "Ni from the precursor alone, if its residues can form solids, and its carbon graphite, with no barrier": [0, 0, 0, 0, 0, 0, 0], "C left in broken ligands by its first dose": [0, 0, 0, 0, 0, 0, 0], "at_400_°C_where_the_cycles_give_no_growth": {"left_on_each_nm2": {"O*": 4.1}, "most_limiting_step": "NiCp2* → Ni(Cp)* + (Cp)*, in the dose and purge of NiCp2. Its barrier on the bare face is 0.67 eV. Made ten times faster both ways, it raises the growth a few cycles later from 6.3e-06 to 5.7e-05, the most of 42 tried that pile up no residue. Over the last 20 of 200 more cycles the mean growth is 5.7e-05 with that haste, and 6.3e-06 without."}}, "rev-vdW-DF2, if every adsorbate crowds every other": {"50 to 75 °C": "self-limited growth, with solid C favoured", "100 to 375 °C": "no growth of Ni, with solid C favoured", "400 °C": "self-limited growth, with solid C favoured", "425 to 650 °C": "self-limited growth"}}, "one_simulated_cycle": {"about": "Cycle 3 of rev-vdW-DF2's simulation at 375 °C, on each nm². Only the largest amounts are given.", "doses": [{"dose": "NiCp2", "gases_given_off_less_taken_up": {"H2(g)": 5.2, "NiCp2(g)": -1.8, "CO(g)": 1.2}, "left_after_its_purge": {"O*": 2.2, "CCHCHC*": 1.4, "CCHCCHC*": 1.1, "CHCCHC*": 0.81, "CCHC*": 0.47, "C2*": 0.15}}, {"dose": "HCOOH", "gases_given_off_less_taken_up": {"HCOOH(g)": -1400000, "H2(g)": 1400000, "CO2(g)": 1400000, "CO(g)": 3400, "H2O(g)": 3400, "C2H4(g)": 0.032}, "left_after_its_purge": {"O*": 3.4}}]}, "simulated_window_up_to_400_°C": {"rev-vdW-DF2": "350 to 400 °C", "r²SCAN+rVV10": "none", "optB88-vdW": "350 to 400 °C", "RPBE": "none", "agreement": "The functionals disagree on whether there is one.", "rev-vdW-DF2, if every adsorbate crowds every other": "none", "what the precursor's own deposition leaves of each window if its carbon can also become graphite with no barrier": {"rev-vdW-DF2": "none", "optB88-vdW": "none"}, "caveat": "Within rev-vdW-DF2's window, a long dose of the precursor by itself favours solid C. It might go on decomposing on that solid, which the model can't show, so a real window may end far lower.", "solids_within_a_cycle": "At 375 °C rev-vdW-DF2 favours solid C after NiCp2, by 1.03 eV an atom. The model keeps such atoms on top, for another dose to remove, so a real film may be less pure, or that solid.", "self-limited growth, without the window's other conditions": {"rev-vdW-DF2": "50 and 350 to 400 °C", "r²SCAN+rVV10": "200 to 400 °C", "optB88-vdW": "50 to 75 and 325 to 400 °C", "RPBE": "none"}}}